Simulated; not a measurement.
{"formula": "Sr2CuZn2P3", "space_group": "P6_3/mmc", "property": "Seebeck coefficient against doping and temperature", "of": {"carriers": "holes"}, "method": {"name": "Boltzmann equation at a constant relaxation time, on HSE06's bands with spin–orbit coupling, as our own script fitted them to its levels and r²SCAN's", "program": "The DFT code and BoltzTraP2 26.3.1", "known_error": "In our tests on 16 doped crystals with gaps under 1 eV in r²SCAN, it missed 66 measured coefficients by 20 μV/K in the median, and nine in ten by under 70. Our checks add no k-points between the lines that a note describes, so a value can occasionally be off by several times what they show, above all where many bands cross near an edge, as in a supercell."}, "notes": ["Each mass is that of one parabolic band with as many holes and the same conductivity or Seebeck coefficient. Those are of the holes alone, and count the undoped crystal's own among them.", "While one sign of carrier conducts, the coefficient depends on how the relaxation time changes with energy, and not on its length. The second set of values has scattering in proportion to the density of states, which in doped crystals missed measurements by more, nearly always falling short, and sometimes had the wrong sign.", "The highest power factor is sought among the dopings of 10¹⁷ to 10²¹ per cm³ that give the coefficient the carriers' own sign, and leave the Fermi level within 0.5 eV of the gap.", "Doping only moves the Fermi level in the static crystal's bands, which is crude at 10²¹ per cm³. Phonon drag and polarons are left out, and whether the crystal can be so doped or so heated isn't calculated."], "caution": "Some of these results are doubtful; see the notes after them.", "structure": {"cell": {"a": 4.092, "c": 22.682}, "sites": [["Sr", "4e", 0, 0, 0.1564], ["Cu", "2c", "1/3", "2/3", 0.25], ["Zn", "4f", "1/3", "2/3", 0.5405], ["P", "2d", "1/3", "2/3", 0.75], ["P", "4f", "1/3", "2/3", 0.0701]], "relaxed_in": "r²SCAN", "starting_structure": "a calculated one, made by putting other elements into a structure from the Materials Project or the Crystallography Open Database and relaxing it with the learned potential PET-OMat"}, "values": {"net_doping_per_cm3": [1e+18, 1e+19, 1e+20, 1e+21], "seebeck_coefficient_microvolt_per_K": {"300 K": [460, 269, 108, null], "600 K": [552, 356, 168, null], "900 K": [339, 393, 205, 39]}, "seebeck_coefficient_with_scattering_by_density_of_states_microvolt_per_K": {"300 K": [382, 198, 83, null], "600 K": [503, 310, 144, null], "900 K": [454, 365, 183, 24]}, "seebeck_coefficient_by_axis_microvolt_per_K": {"a": {"300 K": [462, 271, 110, null], "600 K": [555, 359, 170, null], "900 K": [397, 396, 206, 40]}, "c": {"300 K": [null, null, null, null], "600 K": [null, null, null, null], "900 K": [null, null, null, null]}}, "conductivity_over_relaxation_time_1e18_per_ohm_m_s": {"300 K": [0.071, 0.7, 6.7, null], "600 K": [0.068, 0.67, 6.6, null], "900 K": [0.11, 0.66, 6.4, 52]}, "conductivity_over_relaxation_time_by_axis_1e18_per_ohm_m_s": {"a": {"300 K": [0.1, 1.0, 9.8, null], "600 K": [0.099, 0.98, 9.7, null], "900 K": [0.16, 0.97, 9.5, 78]}, "c": {"300 K": [null, null, null, null], "600 K": [null, null, null, null], "900 K": [null, null, null, null]}}, "undoped_seebeck_coefficient_microvolt_per_K": {"600 K": 107, "900 K": null}, "undoped_seebeck_coefficient_with_scattering_by_density_of_states_microvolt_per_K": {"600 K": 417, "900 K": 353}, "undoped_seebeck_coefficient_by_axis_microvolt_per_K": {"a": {"600 K": 290, "900 K": 174}, "c": {"600 K": -751, "900 K": null}}, "undoped_conductivity_over_relaxation_time_1e18_per_ohm_m_s": {"600 K": 0.0032, "900 K": 0.086}, "undoped_conductivity_over_relaxation_time_by_axis_1e18_per_ohm_m_s": {"a": {"600 K": 0.004, "900 K": 0.11}, "c": {"600 K": 0.0017, "900 K": null}}, "undoped_carriers_of_each_sign_per_cm3": {"600 K": 2.8e+16, "900 K": 7.8e+17}, "fermi_level_below_the_valence_band_top_eV": {"300 K": [-0.06, 0.0, 0.1, null], "600 K": [-0.2, -0.07, 0.07, null], "900 K": [-0.32, -0.16, 0.04, 0.5]}, "conductivity_mass_in_electron_masses": {"300 K": [0.4, 0.4, 0.42, null], "600 K": [0.42, 0.42, 0.43, null], "900 K": [0.43, 0.43, 0.44, 0.54]}, "seebeck_mass_in_electron_masses": {"300 K": [0.77, 0.79, 0.86, null], "600 K": [0.8, 0.8, 0.78, null], "900 K": [0.74, 0.74, 0.72, 0.44]}, "highest_power_factor_over_relaxation_time_1e10_W_per_m_K2_s": {"300 K": 8.1, "600 K": 19, "900 K": 28}, "doping_at_that_power_factor_per_cm3": {"300 K": 7e+19, "600 K": 1e+20, "900 K": 2e+20}, "seebeck_coefficient_at_that_power_factor_microvolt_per_K": {"300 K": 130, "600 K": 157, "900 K": 164}, "gap_of_these_bands_eV": 0.81}, "ground_state": {"method": "r²SCAN", "program": "dft", "energy_above_hull_meV_per_atom": 0, "magnetic_order": "none"}, "notes_on_the_results": {"notes": ["The bands are r²SCAN's, corrected by a fit to HSE06's own levels at 34 k-points. Near the edges the fit misses a point that is left out of it by about 2 meV, on average.", "The bands have a gap of 0.81 eV, against a gap of 0.35 eV in r²SCAN with spin–orbit coupling. HSE06 was made self-consistent on a thin k-mesh, which can widen a narrow gap by about 0.05 eV.", "The sums count the calculated bands' states within 1.2 eV of the band edges, with BoltzTraP2's limit on the Fermi function's argument (fd._FD_XMAX) set to 60. For the second set, our script finds the mean squared velocity at each energy in bins of 0.005 meV, on up to eight randomly shifted k-meshes.", "BoltzTraP2 interpolated the bands from 240 k-points that symmetry leaves distinct, and misses further points near the edges by about 3 meV. The crystal's lattice planes lie up to 22.7 Å apart, so each k-point near a band edge was put on a line of 16 across the zone, at right angles to those planes. As a check, the sums were repeated with lines of half as many, and with a Fourier series that is smoother from one line to the next, each time with other random shifts. That changes the given tables of Seebeck coefficients and conductivities by 4% or less, with a coefficient's size taken as at least 86 μV/K and at most 500. Any that it changes by over 5%, or doesn't give, is null, as is an axis's coefficient wherever its conductivity is. So is any mass or power factor that rests on one, or itself changes by over 10%, or whose best doping isn't settled. The values along an axis are null wherever it conducts under 2% as well as the best, since the fit's errors of a few meV can exceed the bands' own dispersion along it.", "The undoped crystal's own electrons and holes change the coefficient by 10 μV/K or more up to 10¹⁸ per cm³ at 900 K, and the second set's often at heavier doping and lower temperature too. Those values hang on the gap, and on giving electrons and holes the same relaxation time.", "The undoped values hang on the gap, and the coefficient above all on the assumption that electrons and holes have the same relaxation time. At 600 K they hold only for a perfect crystal, since a real one's defects can outnumber so few carriers. At 300 K so few carriers cross the gap that they aren't given.", "A Seebeck coefficient is also null where the Fermi level would lie over 0.5 eV beyond the gap, which wasn't calculated.", "The values without an axis are for grains of all orientations side by side. It can conduct under 5% as well along c as it does at best, so the coefficient there is of little use, and a few carriers of the other sign can set it.", "The remaining notes are on the crystal's structure and ground state.", "In r²SCAN, a gap as narrow as this crystal's is often half the real one, or less."]}, "run_times": {"this_property": ["r²SCAN+SOC single point with band energies, 6 runs (16 atoms, 98 k-points): from 13 s (bands at 2 k-points) to 35 s (bands at 56 k-points) on 16 vCPUs (AMD EPYC), summing to 2.2 min.", "Gaussian-process model of a hybrid's correction to the bands, 3 runs: 1 s each on 4 vCPUs (AMD EPYC), summing to 3 s.", "HSE06+SOC single point with band energies, 3 runs (16 atoms, 16 k-points, light settings): from 78 s (bands at 9 k-points) to 2.2 min (bands at 12 k-points) on 32 vCPUs (AMD EPYC), summing to 5.0 min.", "r²SCAN+SOC single point with band energies, 2 runs (16 atoms, 98 k-points): 53 s (bands at 80 k-points) and 54 s (bands at 81 k-points) on 16 vCPUs (Intel Xeon).", "BoltzTraP2, band interpolation and Boltzmann transport, 3 runs (16 atoms, 13 bands): from 11 s (136 irreducible k-points) to 32 s (240 irreducible k-points) on 4 vCPUs (AMD EPYC), summing to 71 s.", "Together these used 3.8 vCPU-hours."]}}